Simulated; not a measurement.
{"formula": "CaY2PdO6", "space_group": "P2_1/c", "property": "spin–orbit splittings at the band edges", "method": {"name": "r²SCAN with spin–orbit coupling", "program": "dft", "known_error": "In our tests on 11 semiconductors with no atom heavier than tellurium, r²SCAN's split-off energies were typically 5% under the measured ones (in Carrier and Wei, arXiv:cond-mat/0403409), while its gaps are usually too narrow, and its spin splittings have had only one test against measurement (Sakano et al., arXiv:1205.3005)."}, "notes": ["The bands, and so the gap, were made self-consistent with spin–orbit coupling, with no atom moved.", "The crystal has an inversion, which with time reversal keeps every level twofold, so no band's spins are split.", "Coordinates of k are in the reciprocal axes of the conventional cell.", "The remaining notes are on the crystal's structure and ground state.", "In our tests on compounds of Rh, Ir, Pd, Pt or Au with oxygen or a halogen, the gap in r²SCAN was typically 30 to 50% narrower than HSE06's, which may itself be too wide."], "caution": "The crystal's structure or ground state is in some doubt; see the notes after the results.", "structure": {"cell": {"a": 5.441, "b": 5.82, "c": 9.636, "beta": 124.69}, "sites": [["Y", "4e", 0.2643, 0.066, 0.7421], ["Ca", "2a", 0, 0, 0], ["Pd", "2d", 0.5, 0, 0.5], ["O", "4e", 0.1309, 0.0724, 0.2698], ["O", "4e", 0.2554, 0.6765, 0.0567], ["O", "4e", 0.4132, 0.2121, 0.0826]], "relaxed_in": "r²SCAN", "starting_structure": "a guess, made by putting other elements into a known structure and scaling its cell"}, "values": {"r²SCAN_gap_without_the_coupling_eV": 2.16, "r²SCAN_gap_with_the_coupling_eV": 2.15, "valence_top_at": "zone-boundary point k = (0.5, 0, −1)", "conduction_bottom_at": "zone-boundary point k = (0.5, 0.5, −0.5)", "valence_spin_splitting_meV": 0, "valence_spin_splitting_coefficient_α_eV_Å": 0, "conduction_spin_splitting_meV": 0, "conduction_spin_splitting_coefficient_α_eV_Å": 0}, "ground_state": {"method": "r²SCAN", "program": "dft", "energy_above_hull_meV_per_atom": 62, "magnetic_order": "none"}, "notes_on_the_results": {"notes": ["Without the coupling, neither edge is a threefold level that lies clear of the other bands, so no split-off energy is given.", "The remaining notes are on the crystal's structure and ground state.", "The crystal's relaxation moved far from the starting structure."]}, "run_times": {"this_property": ["r²SCAN+SOC single point with band energies (20 atoms, 36 k-points, with a search for the band edges over many further k-points): 26 s on 16 vCPUs (AMD EPYC)."]}}